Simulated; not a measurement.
{"formula": "ZrNiRuAl", "space_group": "F-43m", "property": "Mössbauer parameters", "of": {"nucleus": "99Ru"}, "method": {"name": "r²SCAN", "program": "dft", "known_error": "In our tests its isomer shifts missed 11 measured ones by 0.06 mm/s on average, of a range of 1.9."}, "notes": ["The parameters are for atoms at rest. Velocities are for the γ ray of 89.4 keV.", "The hyperfine field rests on the calculated magnetic order, leaves out its orbital and dipolar parts, which can be as large, and isn't given as a value. In our tests on two oxides, with parallel spins, it was 0.9 and 2.9 times the measured one.", "The isomer shift is against Ru metal, from the density at the nucleus by a straight line that is fitted to the measured shifts of 11 sites. Four of those are complex ions, which we calculated in salts of our own choice."], "caution": "The crystal's structure or ground state is in some doubt; see the notes after the results.", "values": {"sites": {"Ru": {"isomer_shift_mm_per_s": -0.14, "quadrupole_coupling_mm_per_s": 0, "contact_hyperfine_field_T": null}}}, "structure": {"cell": {"a": 6.193}, "sites": [["Zr", "4a", 0, 0, 0], ["Ni", "4c", 0.25, 0.25, 0.25], ["Ru", "4d", 0.75, 0.75, 0.75], ["Al", "4b", 0.5, 0.5, 0.5]], "relaxed_in": "r²SCAN", "starting_structure": "a calculated one from the Alexandria database"}, "ground_state": {"method": "r²SCAN", "program": "dft", "energy_above_hull_meV_per_atom": 71, "magnetic_order": "ferromagnetic"}, "notes_on_the_results": {"notes": ["At Ru the calculation gives a contact hyperfine field of +40.0 T, counted as positive along the crystal's net spin moment.", "By Löwdin's projections, Ru's d orbitals hold 7.57 electrons. These counts move charge from anions to cations, so they compare only between sites with like neighbours, and to about 0.03 electron.", "The remaining notes are on the crystal's structure and ground state.", "DFT often gives a metal weak moments that the real one lacks, so this one's may not be real."]}, "run_times": {"this_property": ["r²SCAN single point with electric field gradients (4 atoms, 26×26×26 k-mesh, spin-polarised): 53 s on 16 vCPUs (Intel Xeon).", "r²SCAN single point with electric field gradients (4 atoms, 19×19×19 k-mesh, spin-polarised): 62 s on 4 vCPUs (Intel Xeon).", "r²SCAN single point (4 atoms, 16×16×16 k-mesh, spin-polarised): 92 s on 4 vCPUs (Intel Xeon).", "Together these used 24 vCPU-minutes."]}}